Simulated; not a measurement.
{"formula": "Y2Ir", "space_group": "Pnma", "property": "relaxed structure and formation energy", "method": {"name": "r²SCAN", "program": "dft", "known_error": "On alloys and other crystals with few anions or none in our tests, it missed measured formation enthalpies by 0.05 eV per atom and volumes by 1.5% on average. Its competing phases and elements may have used any of our builds. Put on one zero, their energies agreed within 0.13 meV per atom in nine of ten, but about one magnetic run in fifty ended in another state."}, "notes": ["A learned potential took the relaxation's first steps, and DFT finished it. No distortion of lower symmetry was looked for, except any that an order of spins or orbitals brings, so the crystal may be unstable against one.", "The values with spin–orbit coupling rest on a further run, with no atom moved. All the others leave it out.", "The hull is built from a list of measured and predicted phases of these elements, in the same method. Most of those were relaxed by a learned potential and then loosely by DFT, which in a few left the potential's cell as it was.", "In our tests the cohesive energies of 22 transition metals missed by 0.4 eV per atom on average, and a compound carries its elements' errors in proportion.", "The states at the Fermi level are averaged over about 0.1 eV.", "A label such as Y1 counts that element's sites, in the structure's order.", "The formation energy is relative to hcp Y (ferromagnetic in r²SCAN, unlike the real metal; the moments lower that metal by about 40 meV per Y atom) and fcc Ir."], "values": {"formation_energy_eV_per_atom": -0.739, "energy_above_hull_meV_per_atom": 27, "cohesive_energy_eV_per_atom": 5.86, "band_gap_eV": 0.0, "states_at_fermi_level_per_eV_per_atom": 1.0, "unenhanced_sommerfeld_coefficient_mJ_per_K2_per_mol_of_atoms": 2.35, "density_g_per_cm3": 8.37, "volume_Å3_per_atom": 24.48, "magnetic_order": "none", "formation_energy_with_spin_orbit_eV_per_atom": -0.73, "band_gap_with_spin_orbit_eV": 0.0, "states_at_fermi_level_with_spin_orbit_per_eV_per_atom": 1.0, "dimensions_of_bonding": 3, "is_polar": false, "nearest_neighbours_Å": {"Y–Ir": 2.8}, "neighbours": {"Y1": "3 Ir (1 at 2.80 and 2 at 2.99 Å) and 7 Y (3 at 3.40, 2 at 3.51 and 2 at 3.65 Å)", "Y2": "4 Ir (1 at 2.88, 2 at 2.89 and 1 at 2.98 Å) and 7 Y (5 at 3.40 and 2 at 3.51 Å)", "Ir": "7 Y at 2.80 to 2.99 Å"}, "lowest_mixture_of_other_formulas": [{"formula": "Y7Ir3", "space_group": "Pnma", "share_of_atoms": 0.556, "formation_energy_eV_per_atom": -0.713, "structure_is_by_analogy": true}, {"formula": "Y5Ir3", "space_group": "P4/ncc", "share_of_atoms": 0.444, "formation_energy_eV_per_atom": -0.832, "structure_is_from": "the Materials Project"}], "energy_above_that_mixture_meV_per_atom": 27}, "structure": {"cell": {"a": 7.232, "b": 4.606, "c": 8.818}, "sites": [["Y", "4c", 0.006, 0.25, 0.1608], ["Y", "4c", 0.1411, 0.25, 0.5823], ["Ir", "4c", 0.243, 0.25, 0.9095]], "relaxed_in": "r²SCAN", "before_relaxation": {"source": "a calculated one from the Open Quantum Materials Database", "space_group": "Pnma", "cell": {"a": 7.234, "b": 4.639, "c": 8.766}, "sites": [["Y", "4c", 0.0103, 0.25, 0.1625], ["Y", "4c", 0.1417, 0.25, 0.5807], ["Ir", "4c", 0.2433, 0.25, 0.9063]]}}, "notes_on_the_results": {"notes": ["Learned potentials relaxed some other structures of this formula and put them higher, and DFT didn't calculate them. The nearest is in space group Fd-3m, and is estimated to lie about 100 meV per atom higher.", "The relaxed crystal is itself among the listed phases, one from OQMD.", "No lower state came from starting with parallel or opposed spins."]}, "run_times": {"relaxation_and_ground_state": ["The learned potential PET-MAD, first guess at the structure, which DFT may not use (12 atoms): 11 s on 4 vCPUs (Intel Xeon).", "r²SCAN single point, 18 runs (12 atoms): from 9 s (108 k-points, light settings) to 81 s (108 k-points, spin-polarised, light settings) on 4 vCPUs, summing to 11 min.", "r²SCAN single point, 2 runs (12 atoms): 11 s (320 k-points) and 15 s (108 k-points, spin-polarised, light settings) on 16 vCPUs (AMD EPYC).", "r²SCAN relaxation (12 atoms, 144 k-points, 7 steps): 94 s on 4 vCPUs (AMD EPYC 7R43).", "r²SCAN single point with band energies (12 atoms, 144 k-points, bands at 158 k-points): 26 s on 4 vCPUs (Intel Xeon 6975P-C).", "r²SCAN single point with density of states (12 atoms, 72 k-points, 576-point k-mesh for the density of states): 53 s on 4 vCPUs (Intel Xeon Platinum 8175M).", "r²SCAN+SOC single point with density of states (12 atoms, 72 k-points, 576-point k-mesh for the density of states): 70 s on 4 vCPUs (AMD EPYC 9R45).", "Together these used 69 vCPU-minutes."]}}